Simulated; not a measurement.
{"formula": "PrMnGeO5", "space_group": "P-1", "property": "lattice thermal conductivity", "of": {"temperature_K": 300}, "method": {"name": "the phonons' Boltzmann equation with three-phonon, four-phonon and isotope scattering but none by spins, and wave-like tunnelling between branches, on forces from r²SCAN+U", "program": "Our DFT code, phono3py 4.13 and FourPhonon 1.3, with our own scripts for the force constants", "known_error": "In our test of r²SCAN near 300 K on 44 crystals that are bonded in three dimensions, it lay typically 13% above single crystals' measured values and 50% above polycrystals', and one in ten was off by a factor of 2. None of those was a metal or a magnet, or held hydrogen."}, "notes": ["The crystal is taken as perfectly ordered, and any mixing of its elements on one kind of site, as in a solid solution, would usually lower the conductivity, and greatly if their masses differ widely.", "The conductivity is a mean over directions, for the perfect lattice as it is at 0 K, whether or not that survives to this temperature.", "The force constants were fitted to the forces in 70 randomly displaced supercells, with Born charges found by perturbation theory in our DFT code with PBEsol+U, on the crystal as relaxed in that, with a U of 3.9 eV on Mn.", "The forces are those of the antiferromagnetic state that was calculated, at 0 K. Heat that the spins carry is left out, and so is their scattering of phonons. That scattering would lower the lattice's part, above all where the spins are disordered. In our test at 300 K, MnF₂, MnO and MnTe, and NiO and Fe₂O₃ with a U, came out at 0.7 to 1.4 times their measured conductivities, but Cr₂O₃ at 3.4 times.", "The strongest bonds set the cubic forces' share, which says little of a loosely held atom.", "The carriers' medians are weighted by the heat that each mode carries, and that of the free path needn't be the product of the other two. These medians follow whichever modes still carry the heat, so more scattering can raise them.", "Branches are counted from the lowest at each wavevector.", "The phonons' mesh has 567 wavevectors, and a listed mode's share of the heat is that of all its equivalent wavevectors together. The modes nearest Γ also stand for the longer waves that the mesh misses, so their shares, and those of the lowest frequencies, depend on the mesh.", "Tunnelling between branches is in the conductivity, and is left out of the shares of the heat and of the medians.", "The 4f levels of Pr, which scatter phonons and hold heat in a real crystal, are left out.", "The heat capacity and the diffusivity too are the vibrations' alone.", "Wavevectors q are in the reciprocal axes of the conventional cell.", "Our tests of these vibrations against measurement had no crystal with a partly filled 4f shell in the core.", "The remaining notes are on the crystal's structure and ground state.", "Pr is calculated as trivalent, with its 4f electrons held in the core, so their moment and levels are left out. Its PAW file is pslibrary's, regenerated with an added f projector that was set by agreement with VASP.", "Pr's filled 4f level can really lie above the anions' bands, and narrow the gap greatly.", "In our tests on oxides, the gap in r²SCAN with a U missed measured ones by 0.5 eV on average, and was about as often too wide as too narrow.", "r²SCAN+U can choose the wrong magnetic order, or give one to a crystal that really has none."], "structure": {"cell": {"a": 5.68, "b": 5.749, "c": 6.968, "alpha": 106.29, "beta": 99.29, "gamma": 107.34}, "sites": [["Pr", "2i", 0.3498, 0.6898, 0.2202], ["Mn", "1a", 0, 0, 0], ["Mn", "1b", 0, 0, 0.5], ["Ge", "2i", 0.3033, 0.662, 0.7333], ["O", "2i", 0.0632, 0.6709, 0.8655], ["O", "2i", 0.0624, 0.9151, 0.238], ["O", "2i", 0.2675, 0.3497, 0.577], ["O", "2i", 0.3241, 0.8662, 0.5891], ["O", "2i", 0.4234, 0.258, 0.0621]], "relaxed_in": "r²SCAN+U (U = 1.7 eV on Mn)", "starting_structure": "a calculated one from the Materials Project"}, "values": {"conductivity_W_per_m_K": 5.0, "conductivity_by_axis_W_per_m_K": {"a": 4.7, "b": 5.2, "c": 5.5}, "principal_conductivities_W_per_m_K": [4.2, 5.2, 5.7], "isotopically_pure_conductivity_W_per_m_K": 5.0, "conductivity_in_100_nm_grains_W_per_m_K": 3.4, "conductivity_by_axis_within_one_100_nm_grain_W_per_m_K": {"a": 3.1, "b": 3.5, "c": 3.8}, "frequency_below_which_heat_is_carried_in_100_nm_grains_cm-1": {"50%": 72, "90%": 281}, "percent_of_heat_by_the_lowest_three_branches_in_100_nm_grains": 66, "lattice_thermal_diffusivity_mm2_per_s": 2.0, "isochoric_heat_capacity_MJ_per_m3_K": 2.5, "heat_carriers": {"median_free_path_nm": 41, "median_speed_km_per_s": 3.0, "median_lifetime_ps": 12, "percent_of_heat_capacity_that_carries_half_the_heat": 0.6}, "frequency_below_which_heat_is_carried_cm-1": {"50%": 54, "90%": 197}, "percent_of_heat_by_frequency_cm-1": {"0 to 50": 43, "50 to 100": 36, "100 to 150": 7, "150 to 200": 4, "200 to 250": 2, "250 to 300": 2, "300 to 350": 1, "over 350": 5}, "percent_of_heat_by_branch": {"1": 29, "2": 27, "3": 21, "4": 3, "5": 1, "6": 1, "7 to 48": 16}, "modes_that_carry_the_most_heat": [{"branch": 1, "at": "q = (1/9, 0, 0)", "equivalent_wavevectors": 2, "frequency_cm-1": 22, "speed_km_per_s": 3.2, "lifetime_ps": 120, "percent_of_heat": 3.2}, {"branch": 3, "at": "q = (0, 0, 1/7)", "equivalent_wavevectors": 2, "frequency_cm-1": 46, "speed_km_per_s": 5.8, "lifetime_ps": 28, "percent_of_heat": 2.7}, {"branch": 3, "at": "q = (0, 1/9, 0)", "equivalent_wavevectors": 2, "frequency_cm-1": 45, "speed_km_per_s": 6.0, "lifetime_ps": 27, "percent_of_heat": 2.6}, {"branch": 1, "at": "q = (0, 1/9, 0)", "equivalent_wavevectors": 2, "frequency_cm-1": 20, "speed_km_per_s": 2.9, "lifetime_ps": 95, "percent_of_heat": 2.1}, {"branch": 2, "at": "q = (0, 1/9, −1/7)", "equivalent_wavevectors": 2, "frequency_cm-1": 32, "speed_km_per_s": 3.7, "lifetime_ps": 51, "percent_of_heat": 2.0}, {"branch": 3, "at": "q = (0, 1/9, −1/7)", "equivalent_wavevectors": 2, "frequency_cm-1": 48, "speed_km_per_s": 5.4, "lifetime_ps": 23, "percent_of_heat": 1.9}, {"branch": 3, "at": "q = (1/9, −1/9, 0)", "equivalent_wavevectors": 2, "frequency_cm-1": 51, "speed_km_per_s": 6.1, "lifetime_ps": 17, "percent_of_heat": 1.8}, {"branch": 3, "at": "q = (1/9, 0, −1/7)", "equivalent_wavevectors": 2, "frequency_cm-1": 55, "speed_km_per_s": 5.9, "lifetime_ps": 18, "percent_of_heat": 1.7}], "heat_capacity_weighted_anharmonic_linewidth_percent_of_frequency": 1.9, "cubic_forces_at_classical_thermal_displacements_percent_of_harmonic": 15, "four_phonon_percent_of_heat_carrying_phonons_scattering": 5, "tunnelling_percent_of_conductivity": 7}, "ground_state": {"method": "r²SCAN+U", "program": "our DFT code", "energy_above_hull_meV_per_atom": 0, "magnetic_order_without_4f_moments": "antiferromagnetic"}, "notes_on_the_results": {"notes": ["The direction of the lowest principal value lies 13° from the normal to b and c.", "The conductivity would be 5% higher without four-phonon scattering, and unchanged in the relaxation-time approximation.", "Our own correction for the longest sound waves, which phono3py's mesh samples poorly, gives 15% of the conductivity.", "The grains' walls are taken to scatter every phonon. The conductivity in grains includes 0.36 W/(m K) of tunnelling, which was calculated again with the walls' scattering added to the modes' widths. The values by axis within one grain include tunnelling.", "Tunnelling isn't calculated again for the mean values without four-phonon scattering and with one isotope of each element, but is held at 0.36 W/(m K).", "By the fitted force constants, the lowest optical mode at Γ is 84 cm⁻¹, with 76% of its kinetic energy on Pr and 15% on Ge; and the lowest mode of the waves that double the cell, at q = (0, 0, 1/2), is 64 cm⁻¹, moving the atoms mostly along b, with 63% of its kinetic energy on Pr, 18% on O and 11% on Ge. A mode can be low because its atoms are heavy, so these shares needn't show which atom is held most loosely.", "A separate calculation of its harmonic spectrum, by frozen waves, found no imaginary mode at its own wavevectors."]}, "run_times": {"this_property": ["Drawing of randomly displaced supercells: 3 s on 4 vCPUs (AMD EPYC).", "Our DFT code, r²SCAN+U single point, 74 runs (spin-polarised): from 36 s (96 atoms, 2×2×2 k-mesh) to 3.0 min (160 atoms, 2×2×2 k-mesh) on 16 vCPUs (AMD EPYC), summing to 2.2 h.", "Our DFT code, PBEsol+U single point, 3 runs (32 atoms, spin-polarised): from 16 s (24 k-points) to 72 s (120 k-points) on 16 vCPUs (AMD EPYC), summing to 1.8 min.", "Our DFT code, PBEsol+U search for the lowest filling of the orbitals (32 atoms, 8 k-points, spin-polarised, light settings): 22 s on 4 vCPUs (AMD EPYC).", "Our DFT code, PBEsol+U relaxation (32 atoms, 24 k-points, spin-polarised, 8 steps): 85 s on 16 vCPUs (AMD EPYC).", "Our DFT code, PBEsol+U single point with band energies, 2 runs (32 atoms, 120 k-points, spin-polarised): 77 s (bands at 28 k-points) and 1.9 min (bands at 104 k-points) on 16 vCPUs (AMD EPYC).", "Our DFT code, PBEsol+U DFPT permittivity and Born charges with their ground state (32 atoms, 72 k-points, 96-point k-mesh for the field's response in a reduced basis, spin-polarised): 12 min on 32 vCPUs (AMD EPYC).", "phono3py and FourPhonon, phonon Boltzmann transport with three-phonon scattering and randomly sampled four-phonon processes, after a fit of force constants to given forces (16 atoms, 567 three-phonon q-points): 14 min on 16 vCPUs (AMD EPYC).", "Together these used 47 vCPU-hours."]}}